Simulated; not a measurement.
{"formula": "SrLaAgGe", "space_group": "F-43m", "property": "band gap", "method": {"name": "HSE06, without phonons or spin–orbit coupling", "program": "dft", "known_error": "In our tests HSE06 closed several narrow gaps, of up to 0.3 eV, and an optical one of 0.75 eV. A zero can also be false where the real crystal has a lower symmetry."}, "structure": {"cell": {"a": 7.619}, "sites": [["Sr", "4a", 0, 0, 0], ["La", "4b", 0.5, 0.5, 0.5], ["Ag", "4c", 0.25, 0.25, 0.25], ["Ge", "4d", 0.75, 0.75, 0.75]], "relaxed_in": "r²SCAN", "starting_structure": "a calculated one from the Alexandria database"}, "values": {"band_gap_eV": 0.0}, "ground_state": {"method": "r²SCAN", "program": "dft", "energy_above_hull_meV_per_atom": 106, "band_gap_eV": 0.0, "magnetic_order": "none"}, "notes_on_the_results": {"notes": ["The valence and conduction bands overlap, by at least 0.48 eV."]}, "run_times": {"this_property": ["HSE06 single point with band energies (4 atoms, 5×5×5 k-mesh, bands at 6 k-points): 16 s on 16 vCPUs (Intel Xeon)."]}}